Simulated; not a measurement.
{"formula": "LaGaGe", "space_group": "P3m1", "property": "relaxed structure and formation energy", "method": {"name": "r²SCAN", "program": "dft", "known_error": "On alloys and other crystals with few anions or none in our tests, it missed measured formation enthalpies by 0.05 eV per atom and volumes by 1.5% on average. Its competing phases and elements may have used one too. Put on one zero, their energies agreed within 0.13 meV per atom in nine of ten, but about one magnetic run in fifty ended in another state."}, "notes": ["A learned potential took the relaxation's first steps, and DFT finished it. No distortion of lower symmetry was looked for, except any that an order of spins or orbitals brings, so the crystal may be unstable against one.", "The hull is built from a list of measured and predicted phases of these elements, in the same method. Most of those were relaxed by a learned potential and then loosely by DFT, which in a few left the potential's cell as it was.", "The states at the Fermi level are averaged over about 0.1 eV.", "The formation energy is relative to double hcp La, α-Ga and diamond Ge."], "values": {"formation_energy_eV_per_atom": -0.86, "energy_above_hull_meV_per_atom": 0, "cohesive_energy_eV_per_atom": 4.41, "band_gap_eV": 0.0, "states_at_fermi_level_per_eV_per_atom": 0.17, "unenhanced_sommerfeld_coefficient_mJ_per_K2_per_mol_of_atoms": 0.39, "density_g_per_cm3": 6.56, "volume_Å3_per_atom": 23.74, "magnetic_order": "none", "dimensions_of_bonding": 3, "is_polar": true, "nearest_neighbours_Å": {"Ga–Ge": 2.53, "La–Ga": 3.1}, "neighbours": {"La": "6 Ga (3 at 3.10 and 3 at 3.64 Å) and 6 Ge (3 at 3.16 and 3 at 3.56 Å)", "Ga": "3 Ge at 2.53 Å and 6 La (3 at 3.10 and 3 at 3.64 Å)", "Ge": "3 Ga at 2.53 Å and 6 La (3 at 3.16 and 3 at 3.56 Å)"}, "lowest_mixture_of_other_formulas": [{"formula": "La3Ga4Ge2", "space_group": "C2/m", "share_of_atoms": 0.75, "formation_energy_eV_per_atom": -0.855, "structure_is_from": "Alexandria"}, {"formula": "La6Ge11", "space_group": "P2_1/c", "share_of_atoms": 0.236, "formation_energy_eV_per_atom": -0.808, "structure_is_from": "the Materials Project"}, {"formula": "Ge", "share_of_atoms": 0.014}], "energy_above_that_mixture_meV_per_atom": -28}, "structure": {"cell": {"a": 4.226, "c": 4.604}, "sites": [["La", "1a", 0, 0, 0], ["Ga", "1b", "1/3", "2/3", 0.4145], ["Ge", "1c", "2/3", "1/3", 0.5633]], "relaxed_in": "r²SCAN", "before_relaxation": {"source": "a calculated one from the Alexandria database", "space_group": "P3m1", "cell": {"a": 4.268, "c": 4.552}, "sites": [["La", "1a", 0, 0, 0], ["Ga", "1b", "1/3", "2/3", 0.4169], ["Ge", "1c", "2/3", "1/3", 0.5672]]}}, "notes_on_the_results": {"notes": ["Another structure of this formula, one built by analogy with a form of CeGaGe, in space group I4_1md, lies 10 meV per atom above the crystal.", "The relaxed crystal is itself among the listed phases, one from Alexandria.", "No lower state came from starting with parallel spins.", "It has no gap, as the valence and conduction bands overlap, by at least 0.42 eV."]}, "run_times": {"relaxation_and_ground_state": ["The learned potential PET-MAD, first guess at the structure, which DFT may not use (3 atoms): 15 s on 4 vCPUs (AMD EPYC).", "r²SCAN single point, 4 runs (3 atoms): from 9 s (486 k-points, spin-polarised, light settings) to 11 s (486 k-points, light settings) on 4 vCPUs (AMD EPYC), summing to 41 s.", "r²SCAN relaxation (3 atoms, 600 k-points, 5 steps): 15 s on 4 vCPUs (AMD EPYC).", "r²SCAN relaxation (3 atoms, 3,645 k-points, 4 steps): 19 s on 16 vCPUs (AMD EPYC).", "r²SCAN single point with band energies, 3 runs (3 atoms, 9×9×9 k-mesh): from 9 s (bands at 11 k-points) to 15 s (bands at 350 k-points) on 4 vCPUs (AMD EPYC), summing to 35 s.", "r²SCAN single point with band energies (3 atoms, 9×9×9 k-mesh, bands at 1,105 k-points): 8 s on 16 vCPUs (AMD EPYC).", "Together these used 14 vCPU-minutes."]}}